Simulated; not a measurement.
{"formula": "Ba4Ru3O10", "space_group": "Cmce", "property": "cell", "units": {"volume": "Å³ per atom", "a": "Å", "b": "Å", "c": "Å"}, "notes": ["A calculated cell leaves out zero-point and thermal expansion, unless its method names them.", "The starting structure is a calculated one from the Materials Project, with 34 atoms in the primitive cell.", "Each ground state has the lowest of a few collinear magnetic orders, which needn't be the real crystal's.", "A method without structure_from relaxed the crystal itself. Its time sums all of its runs on this crystal, with any search of magnetic orders. A method with structure_from starts from that ground state, whose runs its time leaves out, and so does one with relaxed_again_from, which then relaxes the crystal by its own method. Runs on elements and free atoms, which many crystals share, are mostly left out too. Machines differ, so like runs' times can differ severalfold. K-points are counted before symmetry."], "notes_on_several_methods": [{"methods": ["LDA", "AM05", "PBEsol", "optB86b-vdW", "rev-vdW-DF2", "vdW-DF-cx", "vdW-DF3-opt2", "revTPSS"], "note": "The ground state's runs didn't search the filling of the open d or f shell, so a state of lower energy, perhaps with a gap, may have been missed."}], "calculated": {"the local density approximation": [{"method": "LDA", "program": "our DFT code", "values": {"volume": 13.87, "a": 5.631, "b": 13.114, "c": 12.773}, "magnetic_order": "ferromagnetic, undecided", "vCPU_hours": 4.1, "longest_run": "Our DFT code, LDA single point (68 atoms, 96 k-points, spin-polarised): 5.7 min on 16 vCPUs (AMD EPYC)"}], "GGAs": [{"method": "AM05", "program": "VASP 6.6.1", "values": {"volume": 14.44, "a": 5.715, "b": 13.223, "c": 12.991}, "magnetic_order": "antiferromagnetic"}, {"method": "BLYP", "program": "our DFT code", "values": {"volume": 15.77, "a": 5.906, "b": 13.472, "c": 13.475}, "magnetic_order": "antiferromagnetic", "vCPU_hours": 5.4, "longest_run": "Our DFT code, BLYP single point (34 atoms, 160 k-points, spin-polarised): 2.6 min on 16 vCPUs (Intel Xeon)"}, {"method": "PBE", "program": "our DFT code", "values": {"volume": 15.05, "a": 5.808, "b": 13.323, "c": 13.228}, "magnetic_order": "antiferromagnetic", "vCPU_hours": 4.6, "longest_run": "Our DFT code, PBE relaxation (34 atoms, 80 k-points, spin-polarised, 8 steps): 90 s on 16 vCPUs (AMD EPYC)"}, {"method": "PBEsol", "program": "our DFT code", "values": {"volume": 14.34, "a": 5.708, "b": 13.175, "c": 12.967}, "magnetic_order": "antiferromagnetic", "vCPU_hours": 3.5, "longest_run": "Our DFT code, PBEsol single point with band energies (34 atoms, 180 k-points, bands at 100 k-points, spin-polarised): 1.9 min on 16 vCPUs (AMD EPYC)"}, {"method": "revPBE", "program": "our DFT code", "values": {"volume": 15.45, "a": 5.858, "b": 13.395, "c": 13.386}, "magnetic_order": "antiferromagnetic", "vCPU_hours": 8.4, "longest_run": "Our DFT code, revPBE single point with band energies (34 atoms, 180 k-points, bands at 29 k-points, spin-polarised): 5.4 min on 16 vCPUs (Intel Xeon)"}, {"method": "RPBE", "program": "our DFT code", "values": {"volume": 15.6, "a": 5.879, "b": 13.421, "c": 13.446}, "magnetic_order": "antiferromagnetic", "vCPU_hours": 12, "longest_run": "Our DFT code, RPBE single point with band energies (34 atoms, 180 k-points, bands at 22 k-points, spin-polarised): 5.1 min on 16 vCPUs (Intel Xeon)"}], "GGAs with dispersion forces": [{"method": "BEEF-vdW", "program": "VASP 6.6.1", "values": {"volume": 15.31, "a": 5.846, "b": 13.385, "c": 13.306}, "magnetic_order": "antiferromagnetic"}, {"method": "optB86b-vdW", "program": "VASP 6.6.1", "values": {"volume": 14.62, "a": 5.749, "b": 13.257, "c": 13.043}, "magnetic_order": "antiferromagnetic"}, {"method": "optB88-vdW", "program": "VASP 6.6.1", "values": {"volume": 14.84, "a": 5.782, "b": 13.308, "c": 13.117}, "magnetic_order": "antiferromagnetic"}, {"method": "PBE+D3", "program": "our DFT code", "values": {"volume": 14.7, "a": 5.762, "b": 13.248, "c": 13.093}, "magnetic_order": "antiferromagnetic", "vCPU_hours": 5.2, "longest_run": "Our DFT code, PBE+D3 relaxation (34 atoms, 80 k-points, spin-polarised, 8 steps): 2.4 min on 16 vCPUs (Intel Xeon)"}, {"method": "rev-vdW-DF2", "program": "VASP 6.6.1", "values": {"volume": 14.67, "a": 5.757, "b": 13.27, "c": 13.058}, "magnetic_order": "antiferromagnetic"}, {"method": "revPBE+D3", "program": "our DFT code", "values": {"volume": 14.76, "a": 5.771, "b": 13.267, "c": 13.113}, "magnetic_order": "antiferromagnetic", "vCPU_hours": 5.2, "longest_run": "Our DFT code, revPBE+D3 single point with band energies (34 atoms, 80 k-points, bands at 72 k-points, spin-polarised): 3.8 min on 16 vCPUs (AMD EPYC)"}, {"method": "rVV10", "program": "VASP 6.6.1", "values": {"volume": 15.17, "a": 5.83, "b": 13.383, "c": 13.226}, "magnetic_order": "antiferromagnetic"}, {"method": "vdW-DF-cx", "program": "VASP 6.6.1", "values": {"volume": 14.43, "a": 5.721, "b": 13.212, "c": 12.982}, "magnetic_order": "antiferromagnetic"}, {"method": "vdW-DF2", "program": "VASP 6.6.1", "values": {"volume": 16.02, "a": 5.943, "b": 13.584, "c": 13.496}, "magnetic_order": "antiferromagnetic"}, {"method": "vdW-DF3-opt2", "program": "VASP 6.6.1", "values": {"volume": 14.59, "a": 5.746, "b": 13.255, "c": 13.029}, "magnetic_order": "antiferromagnetic"}], "meta-GGAs": [{"method": "LAK", "program": "VASP 6.6.1", "values": {"volume": 15.42, "a": 5.89, "b": 13.347, "c": 13.34}, "magnetic_order": "antiferromagnetic"}, {"method": "MS2", "program": "VASP 6.6.1", "values": {"volume": 14.67, "a": 5.795, "b": 13.19, "c": 13.055}, "magnetic_order": "ferromagnetic, undecided"}, {"method": "revTPSS", "program": "VASP 6.6.1", "values": {"volume": 14.68, "a": 5.779, "b": 13.236, "c": 13.054}, "magnetic_order": "ferromagnetic"}, {"method": "r²SCAN", "program": "our DFT code", "values": {"volume": 14.78, "a": 5.78, "b": 13.27, "c": 13.106}, "magnetic_order": "antiferromagnetic", "vCPU_hours": 3.9, "H100_GPU_hours": 0.0017, "longest_run": "Our DFT code, r²SCAN single point with band energies (34 atoms, 80 k-points, bands at 24 k-points, spin-polarised): 4.3 min on 4 vCPUs (Intel Xeon 6975P-C)"}, {"method": "r²SCAN", "program": "VASP 6.6.1", "values": {"volume": 14.78, "a": 5.781, "b": 13.274, "c": 13.101}, "magnetic_order": "antiferromagnetic"}, {"method": "r²SCAN+D3", "program": "our DFT code", "values": {"volume": 14.62, "a": 5.758, "b": 13.23, "c": 13.047}, "magnetic_order": "antiferromagnetic", "vCPU_hours": 5.1, "longest_run": "Our DFT code, r²SCAN+D3 single point (68 atoms, 54 k-points, spin-polarised, light settings): 3.2 min on 16 vCPUs (Intel Xeon)"}, {"method": "r²SCAN+D4", "program": "our DFT code", "values": {"volume": 14.66, "a": 5.764, "b": 13.239, "c": 13.066}, "magnetic_order": "antiferromagnetic", "vCPU_hours": 3.7, "longest_run": "Our DFT code, r²SCAN+D4 single point (34 atoms, 80 k-points, spin-polarised): 89 s on 16 vCPUs (Intel Xeon)"}, {"method": "r²SCAN+rVV10", "program": "our DFT code", "values": {"volume": 14.57, "a": 5.752, "b": 13.224, "c": 13.025}, "magnetic_order": "antiferromagnetic", "vCPU_hours": 5.0, "longest_run": "Our DFT code, r²SCAN+rVV10 relaxation (34 atoms, 80 k-points, 9 steps): 2.5 min on 16 vCPUs (AMD EPYC)"}, {"method": "SCAN", "program": "VASP 6.6.1", "values": {"volume": 14.71, "a": 5.772, "b": 13.254, "c": 13.076}, "magnetic_order": "antiferromagnetic"}, {"method": "r²SCAN, at 300 K with vibrations", "program": "Our DFT code; the learned potential PET-OMat", "structure_from": "r²SCAN", "calculation": "quasi-harmonic phonons", "magnetic_order_of_its_ground_state": "antiferromagnetic", "notes": ["Learned potentials only chose its wavevectors and screened its stability."], "values": {"volume": 15.0}, "details": {"volume": "and 14.78 without them"}, "vCPU_hours": 67, "longest_run": "Our DFT code, r²SCAN single point (68 atoms, 63 k-points, spin-polarised): 13 min on 16 vCPUs (AMD EPYC)"}], "hybrid functionals": [{"method": "B3LYP", "program": "our DFT code", "values": {"volume": 15.28, "a": 5.857, "b": 13.353, "c": 13.282}, "magnetic_order": "antiferromagnetic", "vCPU_hours": 25, "longest_run": "Our DFT code, PBEsol+U search for the lowest filling of the orbitals (34 atoms, 12 k-points, spin-polarised, light settings): 20 min on 4 vCPUs (Intel Xeon)"}, {"method": "HSE06", "program": "our DFT code", "values": {"volume": 14.66, "a": 5.774, "b": 13.216, "c": 13.06}, "magnetic_order": "antiferromagnetic", "vCPU_hours": 24, "longest_run": "Our DFT code, PBEsol+U search for the lowest filling of the orbitals (34 atoms, 12 k-points, spin-polarised, light settings): 20 min on 4 vCPUs (Intel Xeon)"}, {"method": "HSE06+D3", "program": "our DFT code", "values": {"volume": 14.19, "a": 5.714, "b": 13.097, "c": 12.897}, "magnetic_order": "antiferromagnetic", "vCPU_hours": 17, "longest_run": "Our DFT code, PBEsol+U search for the lowest filling of the orbitals (34 atoms, 12 k-points, spin-polarised, light settings): 20 min on 4 vCPUs (Intel Xeon)"}, {"method": "HSEsol", "program": "our DFT code", "values": {"volume": 14.2, "a": 5.712, "b": 13.095, "c": 12.908}, "magnetic_order": "antiferromagnetic", "vCPU_hours": 39, "longest_run": "Our DFT code, HSEsol relaxation (34 atoms, 12 k-points, spin-polarised, 7 steps): 52 min on 16 vCPUs (Intel Xeon)"}, {"method": "PBE0", "program": "our DFT code", "values": {"volume": 14.65, "a": 5.775, "b": 13.218, "c": 13.055}, "magnetic_order": "antiferromagnetic", "vCPU_hours": 27, "longest_run": "Our DFT code, PBE0 single point (34 atoms, 12 k-points, spin-polarised): 29 min on 16 vCPUs (Intel Xeon)"}, {"method": "r²SCAN0", "program": "our DFT code", "values": {"volume": 14.75, "a": 5.782, "b": 13.178, "c": 13.161}, "magnetic_order": "ferrimagnetic", "vCPU_hours": 55, "longest_run": "Our DFT code, r²SCAN0 relaxation (34 atoms, 12 k-points, spin-polarised, 11 steps): 86 min on 16 vCPUs (Intel Xeon)"}, {"method": "r²SCANh", "program": "our DFT code", "values": {"volume": 14.68, "a": 5.772, "b": 13.247, "c": 13.054}, "magnetic_order": "antiferromagnetic", "vCPU_hours": 23, "longest_run": "Our DFT code, r²SCANh single point (34 atoms, 12 k-points, spin-polarised): 21 min on 16 vCPUs (AMD EPYC)"}]}, "without_a_value": [{"methods": ["OFR2 in VASP"], "why": "Our set-up doesn't run it."}, {"methods": ["AFQMC on the volume, on r²SCAN in our DFT code"], "why": "Our set-up doesn't run it: As it's set up here, AFQMC walks closed shells at one k-point, so it takes only an insulator without moments, and this crystal isn't one."}]}